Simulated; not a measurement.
{"formula": "Ra2CdWO6", "space_group": "Fm-3m", "property": "electric field gradients and quadrupole couplings", "method": {"name": "r²SCAN", "program": "dft", "known_error": "In our tests on 74 crystals, 83 quadrupole couplings of various elements lay typically 10% from the measured ones, and within 25% four times in five, though small ones can be far off."}, "notes": ["The gradients are for atoms at rest. Vzz is the tensor's principal value of largest size. A coupling is the size of eQVzz/h, for the isotope's tabulated quadrupole moment Q (Stone, IAEA, INDC(NDS)-0833, 2021).", "Spin–orbit coupling is left out, which can move the gradients at and beside W. In our tests it moved some heavy elements' by next to nothing, and Bi's in Bi₂Se₃ by over half.", "The remaining notes are on the crystal's structure and ground state.", "Nearly all the compounds of Ra from which the hull is built are copies of like elements' compounds, so a missing competing phase is likelier than usual.", "In a wide-gap oxide of Ti, V, Nb, Ta, Mo or W, the gap in r²SCAN is typically 0 to 15% below the measured edge of absorption, by our tests."], "structure": {"cell": {"a": 8.458}, "sites": [["Ra", "8c", 0.25, 0.25, 0.25], ["Cd", "4a", 0, 0, 0], ["W", "4b", 0.5, 0.5, 0.5], ["O", "24e", 0.272, 0, 0]], "relaxed_in": "r²SCAN", "starting_structure": "a guess, made by putting other elements into another crystal's structure, with its cell estimated from like compounds, by learned potentials and a fit to DFT's volumes"}, "values": {"sites": {"Ra": {"Vzz_1e21_V_per_m2": 0.0}, "Cd": {"Vzz_1e21_V_per_m2": 0.0}, "W": {"Vzz_1e21_V_per_m2": 0.0}, "O": {"Vzz_1e21_V_per_m2": 3.12, "asymmetry": 0.0, "Vzz_axis": "along ⟨100⟩ (towards a neighbouring W)", "isotope": "17O", "quadrupole_coupling_size_MHz": 1.93, "highest_NQR_line_MHz": 0.579}}}, "ground_state": {"method": "r²SCAN", "program": "dft", "energy_above_hull_meV_per_atom": 0, "magnetic_order": "none"}, "notes_on_the_results": {"notes": ["Among the atoms of O, Vzz lies along 3 different directions.", "By Löwdin's projections, O's p orbital along the axis of Vzz holds 1.63 electrons, and the two across it 1.68 each on average. These counts move charge from anions to cations, so they compare only between sites with like neighbours, and to about 0.03 electron. In our tests an imbalance of under 0.2 electron followed the gradient poorly."]}, "run_times": {"this_property": ["r²SCAN single point with electric field gradients (10 atoms, 7×7×7 k-mesh): 14 s on 4 vCPUs (Intel Xeon).", "r²SCAN single point (10 atoms, 7×7×7 k-mesh): 10 s on 4 vCPUs (Intel Xeon).", "Together these used 96 vCPU-seconds."]}}